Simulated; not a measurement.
{"series": "A film of a tetragonal (P4mm) perovskite-type crystal (001), 16 cation planes thick, ending in BO₂ below and AO above, at the polar bulk's lattice, between Pd(001) electrodes", "what_changes": "the film", "about": "These values are gathered from the members' own records, and the series may have further members that aren't given here. A pair of members is compared in the methods that have both. The methods disagree on it if two put it in opposite orders, each by more than any stated margin, and it's otherwise too close to tell if one is within that margin. Signs are counted likewise. A percentage is null where the mean size is within the margin. Agreement between methods doesn't show that they're right.", "quantities": [{"quantity": "the electron barrier at the top electrode, with the polarisation pointing towards it, with HSE06's band edges, in eV", "methods_and_checks": ["Each is a shorted, periodic stack at 0 K, relaxed in r²SCAN+rVV10 in VASP from one domain, with interfaces that the learned potential PET-MAD proposed. The other methods are single points on that structure. The electrodes are strained onto the film, by amounts and in cells that can differ between members. An alloy is one ordered arrangement. A stack with an electrode of pure Fe, Co or Ni has collinear spin, and any other has no spin, even if it's magnetic. A barrier is the distance from the Fermi level to the film's band edge, extrapolated to its outermost cations along the straight line of the electrostatic potential at its middle's atoms, whose slope is the field. In a polar (001) fluorite that line is fitted with a tail from each face, which falls to 31% a plane, so its field is the one that the middle would have without the faces' distortions. The values with HSE06's edges are r²SCAN+rVV10's, moved by HSE06's shift of the edge in the film's bulk, so for one bulk their changes are r²SCAN+rVV10's own. These ideal interfaces miss our marks against measured ones, which are rough, oxidised and full of defects. Our 52 barriers with HSE06's edges are a mean of 0.6 eV (28%) off, counting three that we couldn't calculate as wholly wrong, and their changes between electrodes 0.47 eV (94%), with 71% of signs right. In GaN the Fermi level always came out too near the valence band, by up to 1.2 eV. In our own tests, HSE06 in the whole stack differed from its edges alone by a mean of 0.15 eV, and by up to 0.7 (25%). An electrode twice as thick moved two stacks' barriers by up to 0.07 eV (3%), and Quantum ESPRESSO matched VASP's PBEsol barriers to a mean of 0.01 eV (under 1%). Faces of nearly the same energy can have very different barriers, and the search can miss a lower one. Between HfO₂, Hf₀.₅Zr₀.₅O₂ and ZrO₂ on one electrode, beyond the usual shift between those films, 30% of the barriers differed by over 0.25 eV (14% of their mean), and the worst by 2.5 eV, which can reverse the change on switching. So such a difference may come from the face that was found, and not from the film or electrode."], "members": [{"member": "BaTiO₃", "note": "Its cell has 16 Å², with an electrode strained by up to 2%. Polarised downwards: Its polarisation reversed.", "HSE06's edges on r²SCAN+rVV10's line-up": 1.12}, {"member": "KNbO₃", "note": "Its cell has 16 Å², with an electrode strained by up to 2%. Polarised downwards: Its polarisation reversed. It has doubts on the k-mesh, spin and carriers that may spill into the film in r²SCAN+rVV10.", "HSE06's edges on r²SCAN+rVV10's line-up": 0.74}, {"member": "PbTiO₃", "note": "Its cell has 15 Å², with an electrode strained by up to 1%. It has doubts on spin and carriers that may spill into the film in r²SCAN+rVV10.", "HSE06's edges on r²SCAN+rVV10's line-up": 1.18}, {"member": "PbZr₀.₅Ti₀.₅O₃", "note": "Its cell has 32 Å², with an electrode strained by up to 2%. Symmetry holds its faces, which may be at a saddle point. It has doubts on the k-mesh and spin. ", "HSE06's edges on r²SCAN+rVV10's line-up": 2.34}]}, {"quantity": "the electron barrier at the top electrode, with the polarisation pointing towards it, in eV", "methods_and_checks": ["Each is a shorted, periodic stack at 0 K, relaxed in r²SCAN+rVV10 in VASP from one domain, with interfaces that the learned potential PET-MAD proposed. The other methods are single points on that structure. The electrodes are strained onto the film, by amounts and in cells that can differ between members. An alloy is one ordered arrangement. A stack with an electrode of pure Fe, Co or Ni has collinear spin, and any other has no spin, even if it's magnetic. A barrier is the distance from the Fermi level to the film's band edge, extrapolated to its outermost cations along the straight line of the electrostatic potential at its middle's atoms, whose slope is the field. In a polar (001) fluorite that line is fitted with a tail from each face, which falls to 31% a plane, so its field is the one that the middle would have without the faces' distortions. These ideal interfaces miss our marks against measured ones, which are rough, oxidised and full of defects. Our 52 barriers with HSE06's edges are a mean of 0.6 eV (28%) off, counting three that we couldn't calculate as wholly wrong, and their changes between electrodes 0.47 eV (94%), with 71% of signs right. In GaN the Fermi level always came out too near the valence band, by up to 1.2 eV. In our own tests, HSE06 in the whole stack differed from its edges alone by a mean of 0.15 eV, and by up to 0.7 (25%). An electrode twice as thick moved two stacks' barriers by up to 0.07 eV (3%), and Quantum ESPRESSO matched VASP's PBEsol barriers to a mean of 0.01 eV (under 1%). Faces of nearly the same energy can have very different barriers, and the search can miss a lower one. Between HfO₂, Hf₀.₅Zr₀.₅O₂ and ZrO₂ on one electrode, beyond the usual shift between those films, 30% of the barriers differed by over 0.25 eV (14% of their mean), and the worst by 2.5 eV, which can reverse the change on switching. So such a difference may come from the face that was found, and not from the film or electrode."], "members": [{"member": "BaTiO₃", "note": "Its cell has 16 Å², with an electrode strained by up to 2%. Polarised downwards: Its polarisation reversed.", "r²SCAN+rVV10": 0.73, "PBEsol": 0.6, "LDA": 0.53, "RPBE": 0.63, "TASK": 0.84}, {"member": "KNbO₃", "note": "Its cell has 16 Å², with an electrode strained by up to 2%. Polarised downwards: Its polarisation reversed. It has doubts on the k-mesh, spin and carriers that may spill into the film in r²SCAN+rVV10.", "r²SCAN+rVV10": 0.52, "PBEsol": 0.33, "LDA": 0.31, "RPBE": 0.38, "TASK": 0.7}, {"member": "PbTiO₃", "note": "Its cell has 15 Å², with an electrode strained by up to 1%. It has doubts on spin and carriers that may spill into the film in r²SCAN+rVV10.", "r²SCAN+rVV10": 0.66, "PBEsol": 0.52, "LDA": 0.46, "RPBE": 0.53, "TASK": 0.78}, {"member": "PbZr₀.₅Ti₀.₅O₃", "note": "Its cell has 32 Å², with an electrode strained by up to 2%. Symmetry holds its faces, which may be at a saddle point. It has doubts on the k-mesh and spin. ", "r²SCAN+rVV10": 2.03, "PBEsol": 1.78, "LDA": 1.73, "RPBE": 1.83, "TASK": 2.35}], "agreement": {"margin": 0.05, "all methods": {"on_each_member's_sign": {"agree": 4, "disagree": 0}, "on_each_pair's_order": {"agree": 6, "disagree": 0}}, "PBEsol against r²SCAN+rVV10": {"on_each_member's_sign": {"agree": 4, "disagree": 0}, "on_each_pair's_order": {"agree": 6, "disagree": 0}, "mean_difference": -0.177, "mean_absolute_difference_as_percent_of_the_mean_size": 18.0, "mean_absolute_difference_in_changes_between_members_as_percent_of_their_mean_size": 8.9}, "LDA against r²SCAN+rVV10": {"on_each_member's_sign": {"agree": 4, "disagree": 0}, "on_each_pair's_order": {"agree": 6, "disagree": 0}, "mean_difference": -0.227, "mean_absolute_difference_as_percent_of_the_mean_size": 23.1, "mean_absolute_difference_in_changes_between_members_as_percent_of_their_mean_size": 6.7}, "RPBE against r²SCAN+rVV10": {"on_each_member's_sign": {"agree": 4, "disagree": 0}, "on_each_pair's_order": {"agree": 6, "disagree": 0}, "mean_difference": -0.142, "mean_absolute_difference_as_percent_of_the_mean_size": 14.5, "mean_absolute_difference_in_changes_between_members_as_percent_of_their_mean_size": 6.7}, "TASK against r²SCAN+rVV10": {"on_each_member's_sign": {"agree": 4, "disagree": 0}, "on_each_pair's_order": {"agree": 6, "disagree": 0}, "mean_difference": 0.183, "mean_absolute_difference_as_percent_of_the_mean_size": 18.5, "mean_absolute_difference_in_changes_between_members_as_percent_of_their_mean_size": 15.0}}}, {"quantity": "the upward polarisation in the film's middle, as a share of the bulk's at the same strain, after relaxing from the upward state", "methods_and_checks": ["Each is a shorted, periodic stack at 0 K, relaxed in r²SCAN+rVV10 in VASP from one domain, with interfaces that the learned potential PET-MAD proposed. The other methods are single points on that structure. The electrodes are strained onto the film, by amounts and in cells that can differ between members. An alloy is one ordered arrangement. A stack with an electrode of pure Fe, Co or Ni has collinear spin, and any other has no spin, even if it's magnetic. The barriers' changes on switching also miss our mark. Eight are a mean of 0.7 eV (130%) from measured ones, which is worse than guessing no change. SrRuO₃'s screening length on BaTiO₃ is 2.1 and 3.4 times two measured ones. An electrode twice as thick moved two stacks' changes by 0.05 eV (14 and 10%). Faces of nearly the same energy can have very different barriers, and the search can miss a lower one. Between HfO₂, Hf₀.₅Zr₀.₅O₂ and ZrO₂ on one electrode, beyond the usual shift between those films, 30% of the barriers differed by over 0.25 eV (14% of their mean), and the worst by 2.5 eV, which can reverse the change on switching. So such a difference may come from the face that was found, and not from the film or electrode."], "members": [{"member": "BaTiO₃", "note": "Its cell has 16 Å², with an electrode strained by up to 2%. Polarised downwards: Its polarisation reversed.", "r²SCAN+rVV10": 1.03}, {"member": "KNbO₃", "note": "Its cell has 16 Å², with an electrode strained by up to 2%. Polarised downwards: Its polarisation reversed. It has doubts on the k-mesh, spin and carriers that may spill into the film in r²SCAN+rVV10.", "r²SCAN+rVV10": 1.09}, {"member": "PbTiO₃", "note": "Its cell has 15 Å², with an electrode strained by up to 1%. It has doubts on spin and carriers that may spill into the film in r²SCAN+rVV10.", "r²SCAN+rVV10": 0.93}, {"member": "PbZr₀.₅Ti₀.₅O₃", "note": "Its cell has 32 Å², with an electrode strained by up to 2%. Symmetry holds its faces, which may be at a saddle point. It has doubts on the k-mesh and spin. ", "r²SCAN+rVV10": 1.02}]}, {"quantity": "the downward polarisation in the film's middle, as a share of the bulk's at the same strain, after relaxing from the downward state", "methods_and_checks": ["Each is a shorted, periodic stack at 0 K, relaxed in r²SCAN+rVV10 in VASP from one domain, with interfaces that the learned potential PET-MAD proposed. The other methods are single points on that structure. The electrodes are strained onto the film, by amounts and in cells that can differ between members. An alloy is one ordered arrangement. A stack with an electrode of pure Fe, Co or Ni has collinear spin, and any other has no spin, even if it's magnetic. The barriers' changes on switching also miss our mark. Eight are a mean of 0.7 eV (130%) from measured ones, which is worse than guessing no change. SrRuO₃'s screening length on BaTiO₃ is 2.1 and 3.4 times two measured ones. An electrode twice as thick moved two stacks' changes by 0.05 eV (14 and 10%). Faces of nearly the same energy can have very different barriers, and the search can miss a lower one. Between HfO₂, Hf₀.₅Zr₀.₅O₂ and ZrO₂ on one electrode, beyond the usual shift between those films, 30% of the barriers differed by over 0.25 eV (14% of their mean), and the worst by 2.5 eV, which can reverse the change on switching. So such a difference may come from the face that was found, and not from the film or electrode."], "members": [{"member": "BaTiO₃", "note": "Its cell has 16 Å², with an electrode strained by up to 2%. Polarised downwards: Its polarisation reversed.", "r²SCAN+rVV10": -1.03}, {"member": "KNbO₃", "note": "Its cell has 16 Å², with an electrode strained by up to 2%. Polarised downwards: Its polarisation reversed. It has doubts on the k-mesh, spin and carriers that may spill into the film in r²SCAN+rVV10.", "r²SCAN+rVV10": -1.08}, {"member": "PbTiO₃", "note": "Its cell has 15 Å², with an electrode strained by up to 1%. It has doubts on spin and carriers that may spill into the film in r²SCAN+rVV10.", "r²SCAN+rVV10": 0.55}, {"member": "PbZr₀.₅Ti₀.₅O₃", "note": "Its cell has 32 Å², with an electrode strained by up to 2%. Symmetry holds its faces, which may be at a saddle point. It has doubts on the k-mesh and spin. ", "r²SCAN+rVV10": 0.89}]}, {"quantity": "the electron barrier at the top electrode, with the polarisation pointing away from it, with HSE06's band edges, in eV", "methods_and_checks": ["Each is a shorted, periodic stack at 0 K, relaxed in r²SCAN+rVV10 in VASP from one domain, with interfaces that the learned potential PET-MAD proposed. The other methods are single points on that structure. The electrodes are strained onto the film, by amounts and in cells that can differ between members. An alloy is one ordered arrangement. A stack with an electrode of pure Fe, Co or Ni has collinear spin, and any other has no spin, even if it's magnetic. A barrier is the distance from the Fermi level to the film's band edge, extrapolated to its outermost cations along the straight line of the electrostatic potential at its middle's atoms, whose slope is the field. In a polar (001) fluorite that line is fitted with a tail from each face, which falls to 31% a plane, so its field is the one that the middle would have without the faces' distortions. The values with HSE06's edges are r²SCAN+rVV10's, moved by HSE06's shift of the edge in the film's bulk, so for one bulk their changes are r²SCAN+rVV10's own. These ideal interfaces miss our marks against measured ones, which are rough, oxidised and full of defects. Our 52 barriers with HSE06's edges are a mean of 0.6 eV (28%) off, counting three that we couldn't calculate as wholly wrong, and their changes between electrodes 0.47 eV (94%), with 71% of signs right. In GaN the Fermi level always came out too near the valence band, by up to 1.2 eV. In our own tests, HSE06 in the whole stack differed from its edges alone by a mean of 0.15 eV, and by up to 0.7 (25%). An electrode twice as thick moved two stacks' barriers by up to 0.07 eV (3%), and Quantum ESPRESSO matched VASP's PBEsol barriers to a mean of 0.01 eV (under 1%). Faces of nearly the same energy can have very different barriers, and the search can miss a lower one. Between HfO₂, Hf₀.₅Zr₀.₅O₂ and ZrO₂ on one electrode, beyond the usual shift between those films, 30% of the barriers differed by over 0.25 eV (14% of their mean), and the worst by 2.5 eV, which can reverse the change on switching. So such a difference may come from the face that was found, and not from the film or electrode."], "members": [{"member": "PbTiO₃", "note": "Its cell has 15 Å², with an electrode strained by up to 1%. It has doubts on spin and carriers that may spill into the film in r²SCAN+rVV10.", "HSE06's edges on r²SCAN+rVV10's line-up": 1.94}, {"member": "PbZr₀.₅Ti₀.₅O₃", "note": "Its cell has 32 Å², with an electrode strained by up to 2%. Symmetry holds its faces, which may be at a saddle point. It has doubts on the k-mesh and spin. ", "HSE06's edges on r²SCAN+rVV10's line-up": 2.04}]}, {"quantity": "the electron barrier at the top electrode, with the polarisation pointing away from it, in eV", "methods_and_checks": ["Each is a shorted, periodic stack at 0 K, relaxed in r²SCAN+rVV10 in VASP from one domain, with interfaces that the learned potential PET-MAD proposed. The other methods are single points on that structure. The electrodes are strained onto the film, by amounts and in cells that can differ between members. An alloy is one ordered arrangement. A stack with an electrode of pure Fe, Co or Ni has collinear spin, and any other has no spin, even if it's magnetic. A barrier is the distance from the Fermi level to the film's band edge, extrapolated to its outermost cations along the straight line of the electrostatic potential at its middle's atoms, whose slope is the field. In a polar (001) fluorite that line is fitted with a tail from each face, which falls to 31% a plane, so its field is the one that the middle would have without the faces' distortions. These ideal interfaces miss our marks against measured ones, which are rough, oxidised and full of defects. Our 52 barriers with HSE06's edges are a mean of 0.6 eV (28%) off, counting three that we couldn't calculate as wholly wrong, and their changes between electrodes 0.47 eV (94%), with 71% of signs right. In GaN the Fermi level always came out too near the valence band, by up to 1.2 eV. In our own tests, HSE06 in the whole stack differed from its edges alone by a mean of 0.15 eV, and by up to 0.7 (25%). An electrode twice as thick moved two stacks' barriers by up to 0.07 eV (3%), and Quantum ESPRESSO matched VASP's PBEsol barriers to a mean of 0.01 eV (under 1%). Faces of nearly the same energy can have very different barriers, and the search can miss a lower one. Between HfO₂, Hf₀.₅Zr₀.₅O₂ and ZrO₂ on one electrode, beyond the usual shift between those films, 30% of the barriers differed by over 0.25 eV (14% of their mean), and the worst by 2.5 eV, which can reverse the change on switching. So such a difference may come from the face that was found, and not from the film or electrode."], "members": [{"member": "PbTiO₃", "note": "Its cell has 15 Å², with an electrode strained by up to 1%. It has doubts on spin and carriers that may spill into the film in r²SCAN+rVV10.", "r²SCAN+rVV10": 1.42, "PBEsol": 1.22, "LDA": 1.18, "RPBE": 1.26, "TASK": 1.68}, {"member": "PbZr₀.₅Ti₀.₅O₃", "note": "Its cell has 32 Å², with an electrode strained by up to 2%. Symmetry holds its faces, which may be at a saddle point. It has doubts on the k-mesh and spin. ", "r²SCAN+rVV10": 1.74, "PBEsol": 1.54, "LDA": 1.49, "RPBE": 1.59, "TASK": 2.03}], "agreement": {"margin": 0.05, "all methods": {"on_each_member's_sign": {"agree": 2, "disagree": 0}, "on_each_pair's_order": {"agree": 1, "disagree": 0}}, "PBEsol against r²SCAN+rVV10": {"on_each_member's_sign": {"agree": 2, "disagree": 0}, "on_each_pair's_order": {"agree": 1, "disagree": 0}, "mean_difference": -0.2, "mean_absolute_difference_as_percent_of_the_mean_size": 12.7, "mean_absolute_difference_in_changes_between_members_as_percent_of_their_mean_size": 0.0}, "LDA against r²SCAN+rVV10": {"on_each_member's_sign": {"agree": 2, "disagree": 0}, "on_each_pair's_order": {"agree": 1, "disagree": 0}, "mean_difference": -0.245, "mean_absolute_difference_as_percent_of_the_mean_size": 15.5, "mean_absolute_difference_in_changes_between_members_as_percent_of_their_mean_size": 3.1}, "RPBE against r²SCAN+rVV10": {"on_each_member's_sign": {"agree": 2, "disagree": 0}, "on_each_pair's_order": {"agree": 1, "disagree": 0}, "mean_difference": -0.155, "mean_absolute_difference_as_percent_of_the_mean_size": 9.8, "mean_absolute_difference_in_changes_between_members_as_percent_of_their_mean_size": 3.1}, "TASK against r²SCAN+rVV10": {"on_each_member's_sign": {"agree": 2, "disagree": 0}, "on_each_pair's_order": {"agree": 1, "disagree": 0}, "mean_difference": 0.275, "mean_absolute_difference_as_percent_of_the_mean_size": 17.4, "mean_absolute_difference_in_changes_between_members_as_percent_of_their_mean_size": 9.4}}}, {"quantity": "the top electrode's electron barrier with the polarisation pointing away from it, less that with it pointing towards it, in eV", "methods_and_checks": ["Each is a shorted, periodic stack at 0 K, relaxed in r²SCAN+rVV10 in VASP from one domain, with interfaces that the learned potential PET-MAD proposed. The other methods are single points on that structure. The electrodes are strained onto the film, by amounts and in cells that can differ between members. An alloy is one ordered arrangement. A stack with an electrode of pure Fe, Co or Ni has collinear spin, and any other has no spin, even if it's magnetic. A barrier is the distance from the Fermi level to the film's band edge, extrapolated to its outermost cations along the straight line of the electrostatic potential at its middle's atoms, whose slope is the field. In a polar (001) fluorite that line is fitted with a tail from each face, which falls to 31% a plane, so its field is the one that the middle would have without the faces' distortions. A cubic electrode on a perovskite starts from one registry in both polarities, and otherwise each polarity has its own lowest interfaces. A change in their bonding can outweigh the imperfect screening, and reverse the sign. The barriers' changes on switching also miss our mark. Eight are a mean of 0.7 eV (130%) from measured ones, which is worse than guessing no change. SrRuO₃'s screening length on BaTiO₃ is 2.1 and 3.4 times two measured ones. An electrode twice as thick moved two stacks' changes by 0.05 eV (14 and 10%). Faces of nearly the same energy can have very different barriers, and the search can miss a lower one. Between HfO₂, Hf₀.₅Zr₀.₅O₂ and ZrO₂ on one electrode, beyond the usual shift between those films, 30% of the barriers differed by over 0.25 eV (14% of their mean), and the worst by 2.5 eV, which can reverse the change on switching. So such a difference may come from the face that was found, and not from the film or electrode."], "members": [{"member": "PbTiO₃", "note": "Its cell has 15 Å², with an electrode strained by up to 1%. It has doubts on spin and carriers that may spill into the film in r²SCAN+rVV10.", "r²SCAN+rVV10": 0.76, "PBEsol": 0.7, "LDA": 0.71, "RPBE": 0.73, "TASK": 0.9}, {"member": "PbZr₀.₅Ti₀.₅O₃", "note": "Its cell has 32 Å², with an electrode strained by up to 2%. Symmetry holds its faces, which may be at a saddle point. It has doubts on the k-mesh and spin. "}]}, {"quantity": "the top electrode's effective screening length, in Å", "methods_and_checks": ["Each is a shorted, periodic stack at 0 K, relaxed in r²SCAN+rVV10 in VASP from one domain, with interfaces that the learned potential PET-MAD proposed. The other methods are single points on that structure. The electrodes are strained onto the film, by amounts and in cells that can differ between members. An alloy is one ordered arrangement. A stack with an electrode of pure Fe, Co or Ni has collinear spin, and any other has no spin, even if it's magnetic. A barrier is the distance from the Fermi level to the film's band edge, extrapolated to its outermost cations along the straight line of the electrostatic potential at its middle's atoms, whose slope is the field. In a polar (001) fluorite that line is fitted with a tail from each face, which falls to 31% a plane, so its field is the one that the middle would have without the faces' distortions. The effective screening length is ε₀ times the barrier's change on switching, over the displacement field's. A cubic electrode on a perovskite starts from one registry in both polarities, and otherwise each polarity has its own lowest interfaces. A change in their bonding can outweigh the imperfect screening, and reverse the sign. The barriers' changes on switching also miss our mark. Eight are a mean of 0.7 eV (130%) from measured ones, which is worse than guessing no change. SrRuO₃'s screening length on BaTiO₃ is 2.1 and 3.4 times two measured ones. An electrode twice as thick moved two stacks' changes by 0.05 eV (14 and 10%). Faces of nearly the same energy can have very different barriers, and the search can miss a lower one. Between HfO₂, Hf₀.₅Zr₀.₅O₂ and ZrO₂ on one electrode, beyond the usual shift between those films, 30% of the barriers differed by over 0.25 eV (14% of their mean), and the worst by 2.5 eV, which can reverse the change on switching. So such a difference may come from the face that was found, and not from the film or electrode."], "members": [{"member": "PbTiO₃", "note": "Its cell has 15 Å², with an electrode strained by up to 1%. It has doubts on spin and carriers that may spill into the film in r²SCAN+rVV10.", "r²SCAN+rVV10": 0.051}, {"member": "PbZr₀.₅Ti₀.₅O₃", "note": "Its cell has 32 Å², with an electrode strained by up to 2%. Symmetry holds its faces, which may be at a saddle point. It has doubts on the k-mesh and spin. "}]}, {"quantity": "the built-in voltage, as the top's electron barrier less the bottom's at no displacement field, in V", "methods_and_checks": ["Each is a shorted, periodic stack at 0 K, relaxed in r²SCAN+rVV10 in VASP from one domain, with interfaces that the learned potential PET-MAD proposed. The other methods are single points on that structure. The electrodes are strained onto the film, by amounts and in cells that can differ between members. An alloy is one ordered arrangement. A stack with an electrode of pure Fe, Co or Ni has collinear spin, and any other has no spin, even if it's magnetic. A barrier is the distance from the Fermi level to the film's band edge, extrapolated to its outermost cations along the straight line of the electrostatic potential at its middle's atoms, whose slope is the field. In a polar (001) fluorite that line is fitted with a tail from each face, which falls to 31% a plane, so its field is the one that the middle would have without the faces' distortions. The four built-in voltages that we checked against measurements were a mean of 1.3 V (about 190%) off, and two had the wrong sign. Faces of nearly the same energy can have very different barriers, and the search can miss a lower one. Between HfO₂, Hf₀.₅Zr₀.₅O₂ and ZrO₂ on one electrode, beyond the usual shift between those films, 30% of the barriers differed by over 0.25 eV (14% of their mean), and the worst by 2.5 eV, which can reverse the change on switching. So such a difference may come from the face that was found, and not from the film or electrode."], "members": [{"member": "PbTiO₃", "note": "Its cell has 15 Å², with an electrode strained by up to 1%. It has doubts on spin and carriers that may spill into the film in r²SCAN+rVV10.", "r²SCAN+rVV10": 0.73, "PBEsol": 0.69, "LDA": 0.69, "RPBE": 0.7, "TASK": 0.81}, {"member": "PbZr₀.₅Ti₀.₅O₃", "note": "Its cell has 32 Å², with an electrode strained by up to 2%. Symmetry holds its faces, which may be at a saddle point. It has doubts on the k-mesh and spin. ", "r²SCAN+rVV10": 0.73, "PBEsol": 0.74, "LDA": 0.74, "RPBE": 0.74, "TASK": 0.81}], "agreement": {"margin": 0.05, "all methods": {"on_each_member's_sign": {"agree": 2, "disagree": 0}, "on_each_pair's_order": {"agree": 0, "disagree": 0, "too_close_to_tell": 1}}, "PBEsol against r²SCAN+rVV10": {"on_each_member's_sign": {"agree": 2, "disagree": 0}, "on_each_pair's_order": {"agree": 0, "disagree": 0, "too_close_to_tell": 1}, "mean_difference": -0.015, "mean_absolute_difference_as_percent_of_the_mean_size": 3.4, "mean_absolute_difference_in_changes_between_members_as_percent_of_their_mean_size": null}, "LDA against r²SCAN+rVV10": {"on_each_member's_sign": {"agree": 2, "disagree": 0}, "on_each_pair's_order": {"agree": 0, "disagree": 0, "too_close_to_tell": 1}, "mean_difference": -0.015, "mean_absolute_difference_as_percent_of_the_mean_size": 3.4, "mean_absolute_difference_in_changes_between_members_as_percent_of_their_mean_size": null}, "RPBE against r²SCAN+rVV10": {"on_each_member's_sign": {"agree": 2, "disagree": 0}, "on_each_pair's_order": {"agree": 0, "disagree": 0, "too_close_to_tell": 1}, "mean_difference": -0.01, "mean_absolute_difference_as_percent_of_the_mean_size": 2.7, "mean_absolute_difference_in_changes_between_members_as_percent_of_their_mean_size": null}, "TASK against r²SCAN+rVV10": {"on_each_member's_sign": {"agree": 2, "disagree": 0}, "on_each_pair's_order": {"agree": 0, "disagree": 0, "too_close_to_tell": 1}, "mean_difference": 0.08, "mean_absolute_difference_as_percent_of_the_mean_size": 11.0, "mean_absolute_difference_in_changes_between_members_as_percent_of_their_mean_size": null}}}, {"quantity": "the energy polarised upwards less downwards, in J/m²", "methods_and_checks": ["Each is a shorted, periodic stack at 0 K, relaxed in r²SCAN+rVV10 in VASP from one domain, with interfaces that the learned potential PET-MAD proposed. The other methods are single points on that structure. The electrodes are strained onto the film, by amounts and in cells that can differ between members. An alloy is one ordered arrangement. A stack with an electrode of pure Fe, Co or Ni has collinear spin, and any other has no spin, even if it's magnetic. These energies have no measured values to be checked against. Faces of nearly the same energy can have very different barriers, and the search can miss a lower one. Between HfO₂, Hf₀.₅Zr₀.₅O₂ and ZrO₂ on one electrode, beyond the usual shift between those films, 30% of the barriers differed by over 0.25 eV (14% of their mean), and the worst by 2.5 eV, which can reverse the change on switching. So such a difference may come from the face that was found, and not from the film or electrode."], "members": [{"member": "PbTiO₃", "note": "Its cell has 15 Å², with an electrode strained by up to 1%. It has doubts on spin and carriers that may spill into the film in r²SCAN+rVV10.", "r²SCAN+rVV10": -0.91, "PBEsol": -0.78, "LDA": -0.34, "RPBE": -2.0}, {"member": "PbZr₀.₅Ti₀.₅O₃", "note": "Its cell has 32 Å², with an electrode strained by up to 2%. Symmetry holds its faces, which may be at a saddle point. It has doubts on the k-mesh and spin. ", "r²SCAN+rVV10": -1.09, "PBEsol": -1.02, "LDA": -0.81, "RPBE": -1.7}], "agreement": {"margin": 0.03, "all methods": {"on_each_member's_sign": {"agree": 2, "disagree": 0}, "on_each_pair's_order": {"agree": 0, "disagree": 1}}, "PBEsol against r²SCAN+rVV10": {"on_each_member's_sign": {"agree": 2, "disagree": 0}, "on_each_pair's_order": {"agree": 1, "disagree": 0}, "mean_difference": 0.1, "mean_absolute_difference_as_percent_of_the_mean_size": 10.0, "mean_absolute_difference_in_changes_between_members_as_percent_of_their_mean_size": 33.3}, "LDA against r²SCAN+rVV10": {"on_each_member's_sign": {"agree": 2, "disagree": 0}, "on_each_pair's_order": {"agree": 1, "disagree": 0}, "mean_difference": 0.425, "mean_absolute_difference_as_percent_of_the_mean_size": 42.5, "mean_absolute_difference_in_changes_between_members_as_percent_of_their_mean_size": 161.1}, "RPBE against r²SCAN+rVV10": {"on_each_member's_sign": {"agree": 2, "disagree": 0}, "on_each_pair's_order": {"agree": 0, "disagree": 1}, "mean_difference": -0.85, "mean_absolute_difference_as_percent_of_the_mean_size": 85.0, "mean_absolute_difference_in_changes_between_members_as_percent_of_their_mean_size": 266.7}}}]}